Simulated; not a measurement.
{"property": "energy of a planar fault", "host": "AlAs", "host_structure": "zinc-blende", "fault": "intrinsic stacking fault on (1 1 1)", "series": ["The intrinsic stacking fault on (1 1 1) in zinc-blende crystals", "Planar faults in zinc-blende AlAs"], "definition": "The energy is the excess over the perfect crystal, for each unit of the fault's area.", "method": "r²SCAN, with plane waves and PAW, in a periodic cell of 28 atoms with no vacuum, and one fault in its 46 Å. The stacking defines the structure, so none was searched for. The atoms and the cell relaxed along the normal, keeping the threefold symmetry. The plane waves faded out smoothly about a cutoff of 390 eV, with Gaussian smearing of 0.01 eV, and energies are taken to zero width. It was relaxed on 7×7×1 k-points, and its energy is on 12×12×1. The DFT code's search for lower electronic states ran on each final structure, and included magnetic ones. HSE06, PBEsol and LDA repeated it as single points on r²SCAN's structures, at 300, 300 and 300 eV. The structures were scaled by 0.999 for PBEsol and 0.991 for LDA, which brings the pure host to that functional's own volume. HSE06 took the coarser mesh, and its energies add r²SCAN's change from that to the finer one. TASK gave band edges alone. There is no spin–orbit coupling, and no vibration or temperature. Neighbours are listed out to 3.00 Å, or to 1.22 times the nearest one's distance if that is more.", "known_errors": "Against measured intrinsic, I2 and single Shockley faults in 20 semiconductors, the median error was 10% (6 mJ/m²) in r²SCAN, 11% in HSE06, 18% in PBEsol and 29% in LDA. r²SCAN missed by a factor of 1.7 to 4.6 in ZnO, where it was low, and in GaN, InN, BeO, ZnS and ZnSe, where it was high. Other stackings' energies weren't checked. Cells half as long again moved 14 faults' energies by 1.2 mJ/m² (0.5%) on average, and at most by 9 (2.5%).", "fault_energy_mJ_per_m2": {"r2SCAN": 27.1, "HSE06": 23.5, "PBEsol": 18.4, "LDA": 19.7}, "agreement": "The methods agree on the sign. They span 8.7, or 39% of their mean size.", "band_edges": {"about": "These are one-electron levels of the repeated cell, with no exciton. Each shift is from the perfect crystal's edge, aligned by the atoms' potentials midway between faults, and a narrowing over the gap means that the bands overlap. r²SCAN looked for the edges at the crystal's valleys and along lines of the plane's zone, and the other functionals took its best k-points, which are in the cell's first two reciprocal vectors. A share is a level's within 4 Å of a fault's middle, where 21% of the atoms lie. A level that the fault binds weakly or repels depends on the faults' spacing, and on the field that their steps of potential leave between them. A shift away from the gap comes from the repetition, and a lone fault has none. Against 12 measured falls of an exciton's energy at stacking faults, HSE06's narrowing had a median error of 23% (0.03 eV). It was within 15% for six of seven faults in 4H-SiC and 78% too large for the (4,1) fault, and 31 to 52% too small in GaN, ZnO and GaAs. Other boundaries' levels weren't checked. Cells half as long again moved five narrowings by 0.02 eV (14%) on average, and more than doubled 3C-SiC's, which is polar.", "HSE06": {"perfect_gap_eV": 2.088, "narrowing_eV": -0.006, "last_filled_level": {"shift_eV": 0.027, "share_near_a_fault": 0.54, "k_in_the_plane": [0.0, 0.0]}, "first_empty_level": {"shift_eV": 0.034, "share_near_a_fault": 0.07, "k_in_the_plane": [0.5, 0.5]}}, "r2SCAN": {"perfect_gap_eV": 1.812, "narrowing_eV": -0.009, "last_filled_level": {"shift_eV": 0.024, "share_near_a_fault": 0.51, "k_in_the_plane": [0.0, 0.0]}, "first_empty_level": {"shift_eV": 0.033, "share_near_a_fault": 0.07, "k_in_the_plane": [0.5, 0.5]}}, "TASK": {"perfect_gap_eV": 2.463, "narrowing_eV": -0.015, "last_filled_level": {"shift_eV": 0.023, "share_near_a_fault": 0.47, "k_in_the_plane": [0.0, 0.0]}, "first_empty_level": {"shift_eV": 0.038, "share_near_a_fault": 0.05, "k_in_the_plane": [0.5, 0.5]}}, "agreement_on_the_narrowing": "A method is within 0.01 of zero, so the sign is unsure. They span 0.009, or 90% of their mean size."}, "rise_in_an_electron's_potential_energy_across_the_fault_towards_the_cation_face_eV": {"r2SCAN": 0.049, "HSE06": 0.052, "PBEsol": 0.048, "LDA": 0.046}, "at_the_fault_r2SCAN": {"energy_for_each_cell_of_the_plane_meV": 23.6, "area_of_that_cell_ang2": 13.96, "on_the_coarser_mesh_mJ_per_m2": 27.2, "expansion_along_the_normal_ang": 0.023, "before_relaxing_mJ_per_m2": 27.9, "layers_by_cubic_or_hexagonal_stacking": "cccccchhcccccc", "nearest_inequivalent_atoms": [{"element": "As", "height_ang": -3.7, "stacking": "cubic", "neighbours_ang": "4 Al at 2.461", "bader_charge_e": -2.11}, {"element": "Al", "height_ang": -2.88, "stacking": "hexagonal", "neighbours_ang": "3 As at 2.461, 1 As at 2.466", "bader_charge_e": 2.11}, {"element": "As", "height_ang": -0.41, "stacking": "hexagonal", "neighbours_ang": "3 Al at 2.461, 1 Al at 2.466", "bader_charge_e": -2.11}, {"element": "Al", "height_ang": 0.41, "stacking": "hexagonal", "neighbours_ang": "3 As at 2.461, 1 As at 2.466", "bader_charge_e": 2.11}, {"element": "As", "height_ang": 2.88, "stacking": "hexagonal", "neighbours_ang": "3 Al at 2.459, 1 Al at 2.466", "bader_charge_e": -2.11}, {"element": "Al", "height_ang": 3.7, "stacking": "cubic", "neighbours_ang": "4 As at 2.459", "bader_charge_e": 2.11}]}, "perfect_crystal_r2SCAN": {"space_group": "F-43m (216)", "unstrained_cell_to_which_the_indices_refer": {"a_ang": 5.679, "b_ang": 5.679, "c_ang": 5.679, "alpha": 90.0, "beta": 90.0, "gamma": 90.0}, "bulk_modulus_at_fixed_shape_and_sites_GPa": 76, "unstrained_gap_eV": 1.81, "atoms": [{"element": "As", "neighbours_ang": "4 Al at 2.459", "bader_charge_e": -2.11}, {"element": "Al", "neighbours_ang": "4 As at 2.459", "bader_charge_e": 2.11}]}, "structure_r2SCAN": {"space_group": "P3m1 (156)", "cell_ang": [[4.016, 0.0, 0.0], [2.008, 3.478, 0.0], [0.0, 0.0, 45.925]], "atoms_ang": ["Al 0.000 0.000 -0.012", "As 0.000 0.000 2.447", "Al 4.016 2.318 3.266", "As 4.016 2.318 5.726", "Al 2.008 1.159 6.545", "As 2.008 1.159 9.004", "Al 0.000 0.000 9.823", "As 0.000 0.000 12.283", "Al 4.016 2.318 13.102", "As 4.016 2.318 15.561", "Al 2.008 1.159 16.381", "As 2.008 1.159 18.839", "Al 0.000 0.000 19.665", "As 0.000 0.000 22.131", "Al 2.008 1.159 22.957", "As 2.008 1.159 25.423", "Al 0.000 0.000 26.242", "As 0.000 0.000 28.700", "Al 4.016 2.318 29.520", "As 4.016 2.318 31.979", "Al 2.008 1.159 32.798", "As 2.008 1.159 35.257", "Al 0.000 0.000 36.077", "As 0.000 0.000 38.536", "Al 4.016 2.318 39.355", "As 4.016 2.318 41.815", "Al 2.008 1.159 42.634", "As 2.008 1.159 45.093"]}, "run_times": ["r²SCAN relaxation of the perfect crystal, in the DFT code (2 atoms): 7 s on 8 vCPUs (AMD EPYC).", "r²SCAN relaxation of a fault, with single points of it and of the perfect crystal, in the DFT code (28 atoms): 103 s on 16 vCPUs (AMD EPYC).", "HSE06 single points on r²SCAN's structures, in the DFT code (28 atoms): 1,100 s on 16 vCPUs (Intel Xeon).", "PBEsol search for the perfect crystal's volume, in the DFT code (2 atoms): 4 s on 8 vCPUs (AMD EPYC).", "PBEsol single points on r²SCAN's structures, in the DFT code (28 atoms): 195 s on 16 vCPUs (Intel Xeon).", "LDA search for the perfect crystal's volume, in the DFT code (2 atoms): 10 s on 8 vCPUs (Intel Xeon).", "LDA single points on r²SCAN's structures, in the DFT code (28 atoms): 64 s on 16 vCPUs (Intel Xeon 6975P-C).", "TASK single points on r²SCAN's structures, in the DFT code (28 atoms): 128 s on 16 vCPUs (AMD EPYC)."]}